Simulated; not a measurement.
{"material": "amorphous Hf₇₈Si₂₂ oxide", "nominal_atomic_percent": {"Hf": 26.0, "O": 66.67, "Si": 7.33}, "how_its_cells_were_made": "The learned potential PET-MAD-S 1.6 cooled 6 melts of about 100 atoms (starting temperature 4200 to 4500 K) at 93 to 99 K/ps, with its pressure corrected to DFT's, to 45% of their starting temperature, and then to 300 K in a few ps. VASP, in r²SCAN+rVV10 without spin, then relaxed each glass's atoms and volume at 0 K. Springs kept the hot anions from pairing. So fast a quench leaves more disorder than a real glass has, and the composition may really crystallise or unmix.", "cell": "Number 4 of 6. One cell's values scatter about the glass's.", "atoms_in_the_cell": {"Hf": 26, "O": 66, "Si": 7}, "structure": {"method": "A learned potential's quench, last relaxed in r²SCAN+rVV10 by our DFT code.", "cubic_cell_side_angstrom": 10.93, "positions_angstrom": {"Hf": [[6.63, 6.96, 3.13], [7.45, 10.41, 2.06], [9.72, 0.22, 4.14], [2.73, 4.65, 6.72], [4.56, 9.82, 2.82], [8.57, 5.18, 5.64], [7.45, 4.74, 8.8], [2.55, 3.8, 1.06], [9.5, 8.46, 0.76], [6.17, 10.11, 5.62], [8.46, 3.34, 2.95], [0.17, 1.87, 1.73], [9.77, 5.01, 0.1], [10.44, 6.49, 7.83], [3.33, 1.11, 6.12], [3.52, 6.28, 3.83], [7.25, 7.96, 8.21], [5.97, 2.81, 5.87], [1.79, 1.42, 9.52], [0.43, 3.97, 4.43], [4.36, 6.89, 9.65], [1.24, 6.72, 0.9], [9.1, 10.28, 7.03], [1.2, 8.9, 5.61], [1.19, 8.71, 9.46], [6.01, 4.72, 1.07]], "O": [[10.56, 1.11, 10.82], [5.81, 3.63, 9.77], [1.84, 1.94, 0.69], [4.34, 10.51, 4.71], [8.03, 0.03, 5.33], [5.57, 0.65, 2.27], [4.05, 5.06, 10.91], [3.11, 2.98, 9.91], [6.13, 6.22, 8.75], [7.43, 6.57, 4.82], [5.63, 8.49, 9.67], [6.58, 9.41, 3.7], [0.53, 0.09, 2.78], [3.59, 7.65, 7.96], [6.71, 2.95, 1.93], [1.28, 8.51, 3.58], [8.33, 1.15, 2.84], [0.45, 2.23, 8.31], [10.29, 9.57, 10.06], [3.86, 5.05, 8.45], [10.87, 7.1, 10.03], [3.02, 1.07, 7.96], [9.58, 4.88, 9.06], [1.54, 2.66, 5.93], [5.13, 5.41, 3.01], [9.31, 9.67, 2.56], [5.54, 0.97, 6.42], [10.23, 9.54, 5.37], [4.35, 3.09, 1.63], [4.63, 7.84, 3.2], [2.06, 5.12, 4.82], [7.74, 4.82, 10.84], [0.87, 8.25, 7.56], [5.77, 9.48, 1.05], [7.53, 5.33, 2.32], [4.29, 5.9, 5.92], [1.21, 5.37, 7.67], [10.3, 2.23, 3.72], [10.16, 3.59, 6.18], [7.5, 3.55, 4.66], [9.1, 0.5, 8.66], [5.04, 2.44, 4.09], [7.62, 8.12, 1.62], [1.91, 10.65, 5.78], [7.24, 3.74, 7.12], [10.11, 6.59, 1.38], [9.74, 3.36, 1.26], [1.93, 10.44, 9.78], [10.28, 6.24, 5.89], [5.71, 6.8, 0.58], [8.23, 6.18, 7.48], [1.35, 3.37, 2.67], [9.68, 4.79, 3.82], [8.31, 10.58, 0.22], [5.6, 8.22, 6.38], [2.56, 7.52, 10.51], [7.16, 9.82, 7.42], [4.09, 3.13, 6.44], [7.93, 7.99, 10.22], [10.31, 0.97, 6.18], [3.03, 7.88, 5.38], [9.22, 8.41, 7.81], [0.68, 8.78, 1.13], [2.8, 10.04, 2.01], [0.97, 4.84, 0.2], [2.48, 5.82, 2.16]], "Si": [[4.27, 4.01, 9.6], [4.17, 7.46, 6.48], [6.49, 8.22, 0.21], [1.31, 9.62, 2.41], [5.37, 2.22, 2.55], [9.51, 0.08, 10.13], [0.08, 2.31, 6.76]]}}, "density": {"method": "The volume that VASP's r²SCAN+rVV10 gave after the learned potential's quench.", "known_error": "It was 4% from the measured density (root mean square) in 45 oxide glasses and dense films.", "g_per_cm3": 7.5}, "thermal_conductivity": {"method": "Calculated by the harmonic theory of Allen and Feldman, in r²SCAN+rVV10 without spin, by our plane-wave PAW DFT code. That relaxed the cell's atoms again at its volume, to 0.003 eV/Å, and found its force constants by perturbation theory, at 500 eV and Γ. They were interpolated to 4×4×4 wavevectors, with the long-ranged forces of the Born charges. A mode's diffusivity sums its couplings to the others by the heat flux, and we gave that sum's delta function a Gaussian's standard deviation of 1.2 meV, which is four spacings of the lower half of the modes. The modes have Bose–Einstein statistics, and the structure is frozen at every temperature. Anharmonicity, the long free paths of sound waves, any electrons' heat and a film's interfaces are left out.", "known_error": "It usually reads low, and it failed its check on films. For about 55 bulk oxide glasses at room temperature, it gave a median 0.8 of the measured value, and 0.65 to 1.1 for eight in ten. About a quarter of those were measured as diffusivities, which we multiplied by our own heat capacities. For 19 oxide and nitride films the median was 0.8 too, but that range was 0.5 to 1.6, and it predicted the changes between one laboratory's films no better than assuming none. In–Zn and In–Ga–Zn oxides read 0.45 to 0.75, and no oxide of Hf or Zr could be checked. Other temperatures are nearly unchecked, and the cold values can be much lower still, as Si₃N₄'s was at 100 K.", "at_300_k_w_per_m_k": 0.672, "along_x_y_and_z_at_300_k_w_per_m_k": [0.72, 0.615, 0.68], "by_temperature_w_per_m_k": {"100 K": 0.342, "150 K": 0.464, "200 K": 0.555, "250 K": 0.622, "300 K": 0.672, "400 K": 0.736, "500 K": 0.772, "600 K": 0.795}}, "dielectric_response": {"method": "Perturbation theory in r²SCAN+rVV10 by our DFT code, on a shifted 2×2×2 mesh, with the ions' part from the harmonic modes at Γ. One soft mode can dominate that part in a cell.", "known_error": "These weren't themselves checked against measurements. In 356 oxide cells both constants were a median 2% above those of a method in VASP, whose static constant erred by about 25% against measured oxides. That one was 1.6 to 1.8 times too high for five of nine films with much La or Zr, and only 0.4 to 0.6 of the four highest measured constants, those of Nb₂O₅, SrTa₂O₆, LaLuO₃ and a bismuth borate.", "electronic_dielectric_constant": 3.7, "static_dielectric_constant": 13.9, "mean_born_charges_e": {"Hf": 4.81, "O": -2.26, "Si": 3.46}}, "run_times": ["r²SCAN+rVV10 relaxation, perturbation theory with a field and Allen–Feldman sums in our DFT code (99 atoms): 759 s on 16 vCPUs (AMD EPYC)."]}